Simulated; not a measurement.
{"formula": "C13H13BrO4S", "space_group": "P-1", "property": "electric field gradients and quadrupole couplings", "method": {"name": "r²SCAN+rVV10", "program": "dft", "known_error": "In our tests on 74 crystals, 83 quadrupole couplings of various elements lay typically 10% from the measured ones, and within 25% four times in five, though small ones can be far off."}, "notes": ["The gradients are for atoms at rest. Vzz is the tensor's principal value of largest size. A coupling is the size of eQVzz/h, for the isotope's tabulated quadrupole moment Q (Stone, IAEA, INDC(NDS)-0833, 2021). A site's number counts its element's sites in the structure's order.", "Our tests had no ²H. Where water or a CH₃, NH₃ or NH₄ group turns, a measured coupling is an average, and can be far smaller.", "The remaining notes are on the crystal's structure and ground state.", "In a crystal of molecules, the gap in r²SCAN+rVV10 was typically 35 to 45% narrower than by G₀W₀ in our tests."], "caution": "Some of these results are doubtful; see the notes after them.", "values": {"sites": {"C1": {"Vzz_1e21_V_per_m2": 2.26, "asymmetry": 0.05}, "C2": {"Vzz_1e21_V_per_m2": 2.3, "asymmetry": 0.47}, "C3": {"Vzz_1e21_V_per_m2": -3.31, "asymmetry": 0.89}, "C4": {"Vzz_1e21_V_per_m2": 2.31, "asymmetry": 0.33}, "C5": {"Vzz_1e21_V_per_m2": 1.9, "asymmetry": 0.58}, "C6": {"Vzz_1e21_V_per_m2": 2.38, "asymmetry": 0.18}, "C7": {"Vzz_1e21_V_per_m2": -3.44, "asymmetry": 0.77}, "C8": {"Vzz_1e21_V_per_m2": 1.01, "asymmetry": 0.77}, "C9": {"Vzz_1e21_V_per_m2": -3.43, "asymmetry": 0.52}, "C10": {"Vzz_1e21_V_per_m2": 3.53, "asymmetry": 0.95}, "C11": {"Vzz_1e21_V_per_m2": 5.04, "asymmetry": 0.08}, "C12": {"Vzz_1e21_V_per_m2": 0.74, "asymmetry": 0.37}, "C13": {"Vzz_1e21_V_per_m2": 1.48, "asymmetry": 0.96}, "H1": {"Vzz_1e21_V_per_m2": 2.85, "asymmetry": 0.09, "isotope": "2H", "quadrupole_coupling_size_MHz": 0.197, "highest_NQR_line_MHz": 0.152}, "H2": {"Vzz_1e21_V_per_m2": 2.81, "asymmetry": 0.02, "isotope": "2H", "quadrupole_coupling_size_MHz": 0.194, "highest_NQR_line_MHz": 0.146}, "H3": {"Vzz_1e21_V_per_m2": 2.79, "asymmetry": 0.03, "isotope": "2H", "quadrupole_coupling_size_MHz": 0.193, "highest_NQR_line_MHz": 0.146}, "H4": {"Vzz_1e21_V_per_m2": 2.72, "asymmetry": 0.08, "isotope": "2H", "quadrupole_coupling_size_MHz": 0.188, "highest_NQR_line_MHz": 0.144}, "H5": {"Vzz_1e21_V_per_m2": 2.74, "asymmetry": 0.04, "isotope": "2H", "quadrupole_coupling_size_MHz": 0.189, "highest_NQR_line_MHz": 0.144}, "H6": {"Vzz_1e21_V_per_m2": 2.88, "asymmetry": 0.06, "isotope": "2H", "quadrupole_coupling_size_MHz": 0.199, "highest_NQR_line_MHz": 0.152}, "H7": {"Vzz_1e21_V_per_m2": 2.68, "asymmetry": 0.07, "isotope": "2H", "quadrupole_coupling_size_MHz": 0.185, "highest_NQR_line_MHz": 0.142}, "H8": {"Vzz_1e21_V_per_m2": 2.8, "asymmetry": 0.03, "isotope": "2H", "quadrupole_coupling_size_MHz": 0.193, "highest_NQR_line_MHz": 0.146}, "H9": {"Vzz_1e21_V_per_m2": 2.7, "asymmetry": 0.07, "isotope": "2H", "quadrupole_coupling_size_MHz": 0.187, "highest_NQR_line_MHz": 0.143}, "H10": {"Vzz_1e21_V_per_m2": 2.8, "asymmetry": 0.03, "isotope": "2H", "quadrupole_coupling_size_MHz": 0.194, "highest_NQR_line_MHz": 0.147}, "H11": {"Vzz_1e21_V_per_m2": 2.28, "asymmetry": 0.06, "isotope": "2H", "quadrupole_coupling_size_MHz": 0.157, "highest_NQR_line_MHz": 0.12}, "H12": {"Vzz_1e21_V_per_m2": 2.7, "asymmetry": 0.07, "isotope": "2H", "quadrupole_coupling_size_MHz": 0.186, "highest_NQR_line_MHz": 0.143}, "H13": {"Vzz_1e21_V_per_m2": 2.81, "asymmetry": 0.02, "isotope": "2H", "quadrupole_coupling_size_MHz": 0.194, "highest_NQR_line_MHz": 0.147}, "O1": {"Vzz_1e21_V_per_m2": -14.7, "asymmetry": 0.02, "isotope": "17O", "quadrupole_coupling_size_MHz": 9.11, "highest_NQR_line_MHz": 2.73}, "O2": {"Vzz_1e21_V_per_m2": 16.6, "asymmetry": 0.24, "isotope": "17O", "quadrupole_coupling_size_MHz": 10.3, "highest_NQR_line_MHz": 3.05}, "O3": {"Vzz_1e21_V_per_m2": 14.2, "asymmetry": 0.33, "isotope": "17O", "quadrupole_coupling_size_MHz": 8.77, "highest_NQR_line_MHz": 2.58}, "O4": {"Vzz_1e21_V_per_m2": 15.0, "asymmetry": 0.38, "isotope": "17O", "quadrupole_coupling_size_MHz": 9.28, "highest_NQR_line_MHz": 2.71}, "S": {"Vzz_1e21_V_per_m2": -20.2, "asymmetry": 0.25, "isotope": "33S", "quadrupole_coupling_size_MHz": 33.9, "highest_NQR_line_MHz": 17.1}, "Br": {"Vzz_1e21_V_per_m2": 73.1, "asymmetry": 0.06, "Vzz_axis": "towards a neighbouring C", "isotope": "79Br", "quadrupole_coupling_size_MHz": 545, "highest_NQR_line_MHz": 273}}}, "structure": {"cell": {"a": 8.364, "b": 9.436, "c": 9.757, "alpha": 69.28, "beta": 78.01, "gamma": 65.7}, "sites": [["C", "2i", 0.0112, 0.258, 0.0127], ["C", "2i", 0.0193, 0.8741, 0.3021], ["C", "2i", 0.0324, 0.2266, 0.5703], ["C", "2i", 0.0369, 0.723, 0.565], ["C", "2i", 0.1483, 0.9263, 0.314], ["C", "2i", 0.1643, 0.7762, 0.5768], ["C", "2i", 0.2158, 0.8771, 0.4501], ["C", "2i", 0.2378, 0.0294, 0.2157], ["C", "2i", 0.3488, 0.0359, 0.2957], ["C", "2i", 0.3822, 0.3061, 0.2062], ["C", "2i", 0.4089, 0.5543, 0.1818], ["C", "2i", 0.4643, 0.3929, 0.7787], ["C", "2i", 0.471, 0.1228, 0.2592], ["H", "2i", -0.0102, 0.6446, 0.6605], ["H", "2i", 0.0011, 0.6574, 0.93], ["H", "2i", 0.0077, 0.6772, 0.1034], ["H", "2i", 0.0393, 0.0877, 0.8003], ["H", "2i", 0.08, 0.8057, 0.9409], ["H", "2i", 0.22, 0.7411, 0.6799], ["H", "2i", 0.2792, 0.5939, 0.2394], ["H", "2i", 0.3343, 0.437, 0.8344], ["H", "2i", 0.3923, 0.5993, 0.064], ["H", "2i", 0.4522, 0.4382, 0.6602], ["H", "2i", 0.4309, 0.9111, 0.8302], ["H", "2i", 0.4558, 0.9129, 0.6462], ["H", "2i", 0.512, 0.2601, 0.8135], ["O", "2i", 0.2445, 0.3805, 0.1479], ["O", "2i", 0.2315, 0.9768, 0.9734], ["O", "2i", 0.3363, 0.9449, 0.439], ["O", "2i", 0.4805, 0.3768, 0.227], ["S", "2i", 0.2327, 0.11, 0.0241], ["Br", "2i", 0.2099, 0.3003, 0.5791]], "relaxed_in": "r²SCAN+rVV10", "starting_structure": "a measured one from the Crystallography Open Database"}, "ground_state": {"method": "r²SCAN+rVV10", "program": "dft", "energy_above_hull_meV_per_atom": 239, "magnetic_order": "none"}, "notes_on_the_results": {"notes": ["By Löwdin's projections, Br's p orbital along the axis of Vzz holds 1.21 electrons, and the two across it 1.95 each on average. These counts move charge from anions to cations, so they compare only between sites with like neighbours, and to about 0.03 electron. In our tests such counts followed large changes of a gradient, but not always those of about 10%.", "Where the asymmetry is near 1, Vzz's sign and axis say little."]}, "run_times": {"this_property": ["r²SCAN+rVV10 single point with electric field gradients (64 atoms, 64 k-points): 16 s on 16 vCPUs (AMD EPYC).", "r²SCAN+rVV10 single point (64 atoms, 64 k-points): 24 s on 16 vCPUs (AMD EPYC).", "Together these used 11 vCPU-minutes."]}}